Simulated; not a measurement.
{"formula": "Nb2SnC", "space_group": "P6_3/mmc", "property": "the elastic constants, and the bulk, shear and Young's moduli", "method": {"name": "small strains, starting from the crystal as relaxed in SCAN", "program": "VASP 6.6.1", "run_in": "SCAN", "as_run": ["VASP strained the relaxed crystal, in SCAN."], "in_general": "The cell is strained slightly along each independent direction, its atoms are relaxed, and the elastic constants are read from the stresses, in the ground state's own method and magnetic order. The moduli are Hill's means for a dense polycrystal at 0 K. They say how a perfect crystal gives at first, and nothing of when it yields or breaks. Our DFT code, VASP or ABINIT gives the forces and stresses, and our own scripts fit the constants to them. Outside our DFT code they also relax the atoms, and they correct VASP's stress for its cutoff."}, "notes": ["VASP strained the relaxed crystal, in SCAN."], "structure": {"cell": {"a": 3.266, "c": 13.663}, "sites": [["Nb", "4f", "1/3", "2/3", 0.5828], ["Sn", "2c", "1/3", "2/3", 0.25], ["C", "2a", 0, 0, 0]], "relaxed_in": "SCAN", "starting_structure": "a calculated one from the Materials Project"}, "values": {"bulk_modulus_in_GPa": 173, "shear_modulus_in_GPa": 85, "Young's_modulus_in_GPa": 219}, "notes_on_the_results": {"notes": ["Elastic constants in GPa (atoms relaxed under strains of about 2%, x along a and y in the plane of a and b): C₁₁ = 263, C₁₂ = 105, C₁₃ = 140, C₃₃ = 265, C₄₄ = 112.", "A polycrystal, by Hill's mean: bulk modulus 173 GPa, shear modulus 84.9 GPa, Young's modulus 219 GPa, Poisson's ratio 0.29."]}, "run_times": {"this_calculation": ["The learned potential PET-OMat, finite-difference Hessian to precondition DFT's relaxation, 4 runs (8 atoms): 8 s each on 4 vCPUs (Intel Xeon), summing to 32 s.", "VASP, SCAN relaxation in a fixed cell for the elastic constants, 2 runs (8 atoms, 2,205 k-points, 3 steps): 13 to 21 min each on 16 vCPUs (AMD EPYC).", "VASP, SCAN relaxation in a fixed cell for the elastic constants, 2 runs (8 atoms, 2,205 k-points): 44 min (3 steps) and 78 min (4 steps) on 32 vCPUs (AMD EPYC).", "Together these used 74 vCPU-hours."]}}